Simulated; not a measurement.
{"fragment": "CH3C(C)CO", "formula": "C4H3O", "face": "Ru(0001)", "about": "Part of a network of reactions for the thermal atomic layer deposition of Ru on itself. The slab was cut from the crystal at rev-vdW-DF2's lattice (a = 2.711, c = 4.276 Å), and is 6.4 Å thick, with its lowest 50% of atoms held. In rev-vdW-DF2's tests of this slab with Cl, CO and an adatom, a finer k-mesh than the energies' moved an energy of adsorption by up to 0.01 eV (0.5%), a wider cell (where the site was the same) by 0.01 eV (0.6%), and more held layers by 0.07 eV (3.3%), where the percentages are of those energies' mean size.", "method": "Plane-wave PAW DFT. rev-vdW-DF2 made the structures and vibrations, from starts that learned potentials proposed, and r²SCAN+rVV10, optB88-vdW and RPBE are single points on those structures. optB88-vdW is close kin to rev-vdW-DF2, so their agreement shows little, and RPBE has no dispersion, so it binds large fragments too weakly. A star marks what is adsorbed. Each fragment is alone in its cell on a clean face, where a film that grows is crowded and rough. Energies are electronic, with no zero-point energy unless they say so. The slab is Ru64, with its lowest 32 atoms held, in a cell of 1.02 nm² by 25 Å, with a dipole correction. Its k-mesh is 2×2 shifted for structures and 3×3 shifted for energies, which are extrapolated from a Gaussian smearing of 0.2 eV. Each energy had a search for lower electronic states. rev-vdW-DF2's also tested for a magnet, and the other methods have spin only where it found one. Free molecules and solids were relaxed in rev-vdW-DF2 too, in cells and meshes of their own, and each method has one cutoff for them and the slab. Atoms count as bonded within 1.22 times the sum of their covalent radii plus 0.1 Å, and hollows of different stacking aren't told apart. Wavenumbers are with the slab held still, so by the reduced mass the stretch of a bond to one of its atoms is too low, by up to about half where that atom is much the lighter.", "search": "The learned potential PET-MAD relaxed 64 starts, which were made by docking it at random sites. It then tried 32 changes to the lowest. Another learned potential relaxed 96 more starts. DFT relaxed 3 of the proposed structures.", "known_errors": ["Against 9 binding energies of H, O and small molecules on Ru, Rh and Ir, derived from measurements, the mean absolute error was 0.33 eV (29% of the mean size) in rev-vdW-DF2, 0.49 (43%) in r²SCAN+rVV10, 0.33 (29%) in optB88-vdW and 0.29 (25%) in RPBE. In rev-vdW-DF2, all of them were too strong. RPBE's error is mostly that of NH₃ and two alkanes, which it binds too weakly or not at all. In rev-vdW-DF2, 7 differences between them of over 0.2 eV (0.61 on average) were 25% off, and 100% had the right sign. So rev-vdW-DF2 missed our pass mark (0.2 eV and 25%, with differences under 50% off and 85% right in sign). Trends between faces are barely tested. No measured case had a halogen, a precursor or a large ligand, or was on Mo or a compound.", "A random 75 early fragments were searched again, about three times as hard and from another seed. In rev-vdW-DF2 that found a state over 0.1 eV lower (3% of a mean formation energy) in 6 of them, by at most 0.8 eV. The larger ones among them had had about 50 to 65 starts on PET-MAD, where later ones have 112."], "first_starts_that_became_something_else_on_PET-MAD": {"cyclo[C(CH3)C(O)C]*": 1}, "formation_energy_eV": {"reaction": "4 CH4(g) + H2O(g) → CH3C(C)CO* + 7.5 H2(g)", "rev-vdW-DF2": 3.42, "r²SCAN+rVV10": 3.83, "optB88-vdW": 3.48, "RPBE": 5.07, "range": "1.65 eV, 42% of their mean size (0.41 eV without RPBE)", "signs": "agree"}, "in_rev-vdW-DF2": {"bonded": "C to 3 Ru (×2); C to 1 Ru; O to 1 Ru", "bonds_to_the_slab_Å": {"C1–Ru(s)": [2.0, 2.04, 2.08], "C2–Ru(s)": [2.22], "C7–Ru(s)": [2.09, 2.23, 2.5], "O8–Ru(s)": [2.12]}, "own_bonds_Å": {"C1–C2": 1.44, "C2–C3": 1.5, "C3–H4": 1.1, "C3–H5": 1.1, "C3–H6": 1.1, "C2–C7": 1.47, "C7–O8": 1.31}, "bader_charge_e": -1.02, "bader_charges_e": {"C1": -0.5, "C2": -0.05, "C3": 0.04, "H4": 0.04, "H5": 0.03, "H6": 0.02, "C7": 0.43, "O8": -1.02}, "work_function_eV": {"clean": 5.3, "with_it": 5.07}, "d_band_centre_of_the_bonded_atoms_when_clean_eV": -1.46, "largest_move_of_a_slab_atom_Å": 0.12, "wavenumbers_cm-1": "113 154 166 201 273 319 336 411 465 516 577 653 830 955 999 1139 1223 1284 1347 1414 1426 2932 2997 3028", "poses_and_their_eV_above_it_on_the_structures_mesh": [["C to 3 Ru (×2); C to 1 Ru; O to 1 Ru", 0.0], ["C to 3 Ru (×2); C to 1 Ru; O to 1 Ru", 0.35], ["C to 3 Ru; C to 1 Ru (×2)", 0.37]], "structure_Å": "C1 0.00 0.00 1.27; C2 0.24 1.14 2.11; C3 -0.61 1.53 3.29; H4 -0.68 2.62 3.38; H5 -0.15 1.14 4.22; H6 -1.62 1.10 3.20; C7 1.33 2.01 1.64; O8 1.47 3.24 2.06; Ru(s) -1.48 -0.79 0.11; Ru(s) 1.36 -0.82 0.06; Ru(s) -0.12 1.63 -0.02; Ru(s) 1.29 3.95 0.07; Ru(s) 2.63 1.55 0.08"}, "run_times": ["a search for a fragment's poses with the learned potential PET-MAD (72 atoms): 203 s on 16 vCPUs (AMD EPYC).", "relaxations with a learned potential, and not DFT (72 atoms): 15 s on one shared H100.", "rev-vdW-DF2 relaxation of a slab, 4 runs (64 to 72 atoms): 29 to 95 s each on 16 vCPUs (AMD EPYC).", "rev-vdW-DF2 single point on a slab, with a search for lower electronic states, 3 runs (64 to 72 atoms): 18 to 319 s each on 16 vCPUs (AMD EPYC).", "r²SCAN+rVV10 single point on a slab, with a search for lower electronic states, 2 runs (64 to 72 atoms): 115 to 130 s each on 16 vCPUs (AMD EPYC).", "optB88-vdW single point on a slab, with a search for lower electronic states, 2 runs (64 to 72 atoms): 35 to 54 s each on 16 vCPUs (AMD EPYC).", "RPBE single point on a slab, with a search for lower electronic states, 2 runs (64 to 72 atoms): 31 to 56 s each on 16 vCPUs (AMD EPYC).", "rev-vdW-DF2 force constants of an adsorbate by finite differences in the DFT code, 2 runs (72 atoms): 335 to 336 s each on 16 vCPUs (AMD EPYC)."]}